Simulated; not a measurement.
{"formula": "ReO3", "space_group": "Pm-3m", "property": "electric field gradients and quadrupole couplings", "method": {"name": "r²SCAN", "program": "dft", "known_error": "In our tests on 74 crystals, 83 quadrupole couplings of various elements lay typically 10% from the measured ones, and within 25% four times in five, though small ones can be far off."}, "notes": ["The gradients are for atoms at rest. Vzz is the tensor's principal value of largest size. A coupling is the size of eQVzz/h, for the isotope's tabulated quadrupole moment Q (Stone, IAEA, INDC(NDS)-0833, 2021).", "Spin–orbit coupling is left out, which can move the gradients at and beside Re. In our tests it moved some heavy elements' by next to nothing, and Bi's in Bi₂Se₃ by over half."], "values": {"sites": {"Re": {"Vzz_1e21_V_per_m2": 0.0}, "O": {"Vzz_1e21_V_per_m2": 4.8, "asymmetry": 0.0, "Vzz_axis": "along ⟨100⟩ (towards a neighbouring Re)", "isotope": "17O", "quadrupole_coupling_size_MHz": 2.97, "highest_NQR_line_MHz": 0.891}}}, "structure": {"cell": {"a": 3.746}, "sites": [["Re", "1a", 0, 0, 0], ["O", "3d", 0.5, 0, 0]], "relaxed_in": "r²SCAN", "starting_structure": "a measured one from the Crystallography Open Database"}, "ground_state": {"method": "r²SCAN", "program": "dft", "energy_above_hull_meV_per_atom": 0, "magnetic_order": "none"}, "notes_on_the_results": {"notes": ["Among the atoms of O, Vzz lies along 3 different directions.", "By Löwdin's projections, O's p orbital along the axis of Vzz holds 1.55 electrons, and the two across it 1.64 each on average. These counts move charge from anions to cations, so they compare only between sites with like neighbours, and to about 0.03 electron. In our tests an imbalance of under 0.2 electron followed the gradient poorly."]}, "run_times": {"this_property": ["r²SCAN single point with electric field gradients, 2 runs (4 atoms): 7 s (8,788 k-points) and 13 s (19,652 k-points) on 4 vCPUs (AMD EPYC).", "r²SCAN single point (4 atoms, 4,000 k-points): 4 s on 4 vCPUs (AMD EPYC).", "Together these used 96 vCPU-seconds."]}}